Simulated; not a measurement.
{"subject": "A step of wet etching: the Si–Si bond of Si(SiH₃)(OH)F–SiH₃, attacked in water by peracetic acid, as an oxidant, with 3 further water molecules", "context": "The cluster is a free molecule that stands for one site of silicon, with no lattice to hold it. The etchant is met in mixtures of HF, H₂O₂ and acetic acid. Clusters and etchants are crossed systematically, so this needn't be a workable etch, and one step's rate isn't a film's etch rate.", "cluster_smiles": "O[Si:1](F)([SiH3])[SiH3:2]", "etchant_smiles": "[OH:3][O:4]C(C)=O", "numbered_atoms": "1 is the centre, 2 leaves it, and 3 or an atom like it attacks, and parts from 4. Protons on N, O, S and halogens are free to move, so the names are of the starting forms.", "total_charge": 0, "method": {"search": "A learned potential (OrbMol-v2), with a correction for the solvent that we fitted to DFT, searched at random for the complexes, intermediates and saddles, with protons passing directly or by way of the other molecules. It kept only paths on which the named etchant breaks the named bond, though a water may bind the centre too, and which leave the cluster's other bonds whole. So an attack by another of the molecules, on another bond or on a capping group may be faster. Most of that search ran on a quicker network that we taught to copy the potential, which then refined the lowest. All structures are closed shells, so no path by way of radicals, or of the solid's own electrons and holes, was searched.", "structures_and_vibrations": "B3LYP-D4 in PySCF, in a C-PCM continuum of water with SMD's radii (but at least 2 Å for metals), then converged the lowest candidates, followed each saddle downhill to both its ends by relaxations in short steps, and gave the vibrations, by differences of its forces. Its basis is def2-SVP on H to F, and def2-TZVP on heavier atoms without the main groups' f functions, with diffuse functions on N, chalcogens and halogens. Every structure, vibration and energy here is from DFT or beyond. ", "energies": "Final energies are single points by PySCF, in the def2-TZVPD basis with density fitting, in SMD's continuum of water at 25 °C, with SMD18's radii for Br and I and at least 2 Å for each metal. Elements past Kr have def2's scalar-relativistic core potentials, and there is no other relativity, no spin–orbit coupling and no counterpoise correction. The second continuum is C-PCM, with 1.2 times the van der Waals radii (1.32 Å for H, and at least 2.4 Å for metals) and no surface tensions. The values in a vacuum are on the same structures. There most ions with two or more negative charges don't bind their last electrons, which only the basis holds in. CCSD(T) is a composite estimate of its basis limit in a vacuum, with ωB97M-V's solvation energy added: Hartree–Fock in quadruple zeta, MP2's correlation extrapolated from triple and quadruple zeta (both by PySCF), and Psi4's DLPNO-CCSD(T) less its local MP2 in triple zeta, with its normal cut-offs, but for a tight one on pairs and looser ones on triples. The bases are jun-cc-pV(n+d)Z for H, B to F and Al to Cl, cc-pwCVnZ for the d block, and aug-cc-pwCVnZ less its highest diffuse shell for the heavier p block, with core potentials from Cu on. The d block's outer cores and the heavier p block's d shells are correlated, and other cores are frozen. On 14 small reactions of ours, the local approximation was 0.014 eV (0.6% of their mean size) from canonical CCSD(T) on average, and at most 0.04 eV (3%), and bound every complex a little too weakly.", "charges_and_bond_orders": "Charges, Wiberg's bond orders (both in intrinsic atomic orbitals) and frontier levels are ωB97M-V's in SMD. Atoms are numbered by their lines in that point's own structure, and angles are in degrees.", "free_energies": "A free energy adds to each method's energy the zero-point and thermal terms of a rigid rotor and harmonic oscillator, with Grimme's free-rotor entropy for soft modes, at 1 mol/L. Each state is the lowest arrangement that was found for it, with no symmetry number or entropy of conformers, so values are for one bond. Changes of conformer and of hydrogen bonds, the moves of protons away from an intermediate's centre or within the reactants' and products' complexes, and a metal's uptake of water are all taken to be fast.", "barriers_and_rates": "The barrier is the largest rise in free energy along the path, from the separate reactants, their complex, or any intermediate that is reached before that rise's top. B3LYP-D4, with estimated thermal terms, judges which minima off the path are so reached. But where such a minimum seemed deep enough to raise the barrier, and its way in lay within about 30 kJ/mol of that top, ωB97M-V at 25 °C settles it for all methods. Every method's barrier is along the path that is lowest by ωB97M-V, which needn't be its own lowest. Rates are Eyring's, with no tunnelling or recrossing. The continuum is that of pure water at 25 °C at every temperature, which is a rough stand-in for a hot or concentrated bath, and its own entropy is counted in the energy. Bringing molecules together costs a gas's entropy here, so a barrier from the separate reactants probably grows too fast with temperature, by roughly 15 kJ/mol in 100 K, and these rates give no reliable activation energy."}, "known_errors": "These calculations missed their check against measurements, in every method. On 31 measured rates of molecules in water, ωB97M-V's barriers are 13 kJ/mol (17%) off on average, which is over a hundredfold in rate. It orders 49 of 53 clearly different pairs of molecules' rates rightly, but its differences are about as far off as the measured ones are large. Against 19 etch rates of Si, Ge and their compounds, each taken as one site's barrier, it's 27 kJ/mol (30%) off, and orders only 16 of 21 clear pairs rightly, so it doesn't predict selectivities. Its 22 activation energies are 30 kJ/mol (51%) too low on average. No molecule tested an oxidation, fluoride's attack on Si, or any bond of Si or Ge but Si–O, and nothing tested HfO₂, ZrO₂, a low-k film or any III–V compound but AlN. For Si–Si and Si–H bonds, ωB97M-V's barriers are 4 kJ/mol (5%) off on average against five etch rates of silicon, in baths with no oxidant. In our oxidations by peroxides, ωB97M-V is on average 14 kJ/mol (about 12% of the barrier) above CCSD(T) at 100 highest saddles whose O–O is over 1.7 Å, by up to 49, but on average level with it at 292 shorter ones. So a barrier with a long O–O is probably too high, and its choice between two mechanisms with unlike O–O lengths is unreliable. The products' complex is the lowest oxidised form that was found, which may lie further steps beyond the last saddle. In our own tests, three new searches in place of the one, with an earlier and less thorough way of following them up, moved 102 barriers by 4 kJ/mol (6%) on average, 13 of them by over 10, and by at most 26. Converging and vibrating the structures again in a triple-zeta basis on every atom moved 21 smaller cases' barriers by 1.2 kJ/mol (1.4%) on average, and by at most 4. The forces leave out the grid's response. Adding it, on a finer grid, moved 34 structures' free energies by 0.3 kJ/mol on average (0.4% of a typical barrier), and by at most 3.", "separate_reactants": {"about": "The zero of every level is the cluster alone at 1 mol/L, and the etchant together with its waters at 1 mol/L, each in the continuum.", "cluster": {"centre": "Si2", "centre's_charge": 1.12, "centre's_neighbours": [{"atoms": "Si2–Si5", "group": "SiH₃, which leaves", "length_ang": 2.352, "bond_order": 0.94, "charge": 0.35}, {"atoms": "Si2–O1", "group": "OH", "length_ang": 1.651, "bond_order": 0.79, "charge": -0.9, "hydrogen_bonds_accepted": 0, "angle_from_the_leaving_atom": 106}, {"atoms": "Si2–F3", "group": "F", "length_ang": 1.642, "bond_order": 0.59, "charge": -0.6, "hydrogen_bonds_accepted": 0, "angle_from_the_leaving_atom": 107}, {"atoms": "Si2–Si4", "group": "SiH₃", "length_ang": 2.356, "bond_order": 0.93, "charge": 0.33, "angle_from_the_leaving_atom": 118}], "highest_filled_eV": -9.457, "lowest_empty_eV": 0.825}, "etchant_with_its_waters": {"molecules": "C₂H₄O₃ + 3 H₂O", "highest_filled_eV": -11.032}}, "mechanism": "oxidation in several steps", "lowest_path_found": [{"point": "the reactants' complex", "molecules": "Si₃H₇OF + C₂H₄O₃ + 3 H₂O", "free_energy_at_25_C_kJ_per_mol": {"ωB97M-V": 17.4, "PBE0-D3(BJ)": 14.6, "r²SCAN-D4": 14.9, "LC-ωPBE-D3(BJ)": 16.1, "ωB97M-V in C-PCM": 23.3}, "energy_without_thermal_terms_by_ωB97M-V_kJ_per_mol": -42.6, "centre": "Si2", "centre's_charge": 1.11, "centre's_neighbours": [{"atoms": "Si2–Si5", "group": "SiH₃, which leaves", "length_ang": 2.367, "bond_order": 0.93, "charge": 0.33}, {"atoms": "Si2–O1", "group": "OH", "length_ang": 1.642, "bond_order": 0.8, "charge": -0.89, "hydrogen_bonds_accepted": 1, "angle_from_the_leaving_atom": 113}, {"atoms": "Si2–F3", "group": "F", "length_ang": 1.646, "bond_order": 0.59, "charge": -0.6, "hydrogen_bonds_accepted": 0, "angle_from_the_leaving_atom": 105}, {"atoms": "Si2–Si4", "group": "SiH₃", "length_ang": 2.355, "bond_order": 0.95, "charge": 0.34, "angle_from_the_leaving_atom": 118}]}, {"point": "saddle 1", "what": "Between the two ends of its descents, Si2–O6 forms and H14 moves from O6 to O13.", "unstable_mode_per_cm": "134i", "that_mode_mostly_changes": ["O6–H14", "Si2–O6", "O13–H14"], "free_energy_at_25_C_kJ_per_mol": {"ωB97M-V": 45.7, "PBE0-D3(BJ)": 42.8, "r²SCAN-D4": 33.7, "LC-ωPBE-D3(BJ)": 45.7, "ωB97M-V in C-PCM": 55.7}, "energy_without_thermal_terms_by_ωB97M-V_kJ_per_mol": -14.3, "centre": "Si2", "centre's_charge": 1.1, "centre's_neighbours": [{"atoms": "Si2–Si5", "group": "SiH₃, which leaves", "length_ang": 2.357, "bond_order": 0.93, "charge": 0.33}, {"atoms": "Si2–O1", "group": "OH", "length_ang": 1.675, "bond_order": 0.72, "charge": -0.88, "hydrogen_bonds_accepted": 1, "angle_from_the_leaving_atom": 117}, {"atoms": "Si2–F3", "group": "F", "length_ang": 1.689, "bond_order": 0.51, "charge": -0.64, "hydrogen_bonds_accepted": 0, "angle_from_the_leaving_atom": 98}, {"atoms": "Si2–Si4", "group": "SiH₃", "length_ang": 2.358, "bond_order": 0.91, "charge": 0.32, "angle_from_the_leaving_atom": 121}, {"atoms": "Si2–O6", "group": "O(O)", "length_ang": 2.21, "bond_order": 0.26, "charge": -0.48, "hydrogen_bonds_accepted": 1, "angle_from_the_leaving_atom": 85}], "other_changing_bonds": [{"atoms": "O6–H14", "length_ang": 1.348, "bond_order": 0.31}, {"atoms": "O13–H14", "length_ang": 1.106, "bond_order": 0.53}]}, {"point": "intermediate 1", "what": "an adduct", "molecules": "Si₃C₂H₁₀O₄F⁻ + H₃O⁺ + 2 H₂O", "free_energy_at_25_C_kJ_per_mol": {"ωB97M-V": 45.2, "PBE0-D3(BJ)": 42.2, "r²SCAN-D4": 30.6, "LC-ωPBE-D3(BJ)": 46.4, "ωB97M-V in C-PCM": 57.9}, "energy_without_thermal_terms_by_ωB97M-V_kJ_per_mol": -19.7, "centre": "Si2", "centre's_charge": 1.12, "centre's_neighbours": [{"atoms": "Si2–Si5", "group": "SiH₃, which leaves", "length_ang": 2.364, "bond_order": 0.91, "charge": 0.31}, {"atoms": "Si2–O1", "group": "OH", "length_ang": 1.696, "bond_order": 0.68, "charge": -0.88, "hydrogen_bonds_accepted": 1, "angle_from_the_leaving_atom": 117}, {"atoms": "Si2–F3", "group": "F", "length_ang": 1.729, "bond_order": 0.46, "charge": -0.66, "hydrogen_bonds_accepted": 0, "angle_from_the_leaving_atom": 94}, {"atoms": "Si2–Si4", "group": "SiH₃", "length_ang": 2.367, "bond_order": 0.88, "charge": 0.3, "angle_from_the_leaving_atom": 124}, {"atoms": "Si2–O6", "group": "O(O)", "length_ang": 1.924, "bond_order": 0.42, "charge": -0.52, "hydrogen_bonds_accepted": 1, "angle_from_the_leaving_atom": 91}]}, {"point": "saddle 2", "what": "Between the two ends of its descents, Si5–O6 forms, Si2–Si5 breaks and O6–O7 breaks.", "unstable_mode_per_cm": "410i", "that_mode_mostly_changes": ["O6–O7", "Si5–O6"], "free_energy_at_25_C_kJ_per_mol": {"ωB97M-V": 61.5, "PBE0-D3(BJ)": 50.6, "r²SCAN-D4": 22.5, "LC-ωPBE-D3(BJ)": 77.3, "ωB97M-V in C-PCM": 74.8}, "energy_without_thermal_terms_by_ωB97M-V_kJ_per_mol": 0.4, "centre": "Si2", "centre's_charge": 1.19, "centre's_neighbours": [{"atoms": "Si2–Si5", "group": "SiH₃, which leaves", "length_ang": 2.434, "bond_order": 0.74, "charge": 0.34}, {"atoms": "Si2–O1", "group": "OH", "length_ang": 1.718, "bond_order": 0.64, "charge": -0.84, "hydrogen_bonds_accepted": 1, "angle_from_the_leaving_atom": 132}, {"atoms": "Si2–F3", "group": "F", "length_ang": 1.734, "bond_order": 0.45, "charge": -0.62, "hydrogen_bonds_accepted": 1, "angle_from_the_leaving_atom": 87}, {"atoms": "Si2–Si4", "group": "SiH₃", "length_ang": 2.346, "bond_order": 0.91, "charge": 0.31, "angle_from_the_leaving_atom": 116}, {"atoms": "Si2–O6", "group": "O(O)", "length_ang": 1.755, "bond_order": 0.59, "charge": -0.56, "hydrogen_bonds_accepted": 0, "angle_from_the_leaving_atom": 72}], "other_changing_bonds": [{"atoms": "Si5–O6", "length_ang": 2.535, "bond_order": 0.14}, {"atoms": "O6–O7", "length_ang": 1.6, "bond_order": 0.76}]}, {"point": "the products' complex", "molecules": "Si₃H₇O₂F + C₂H₄O₂ + 3 H₂O", "free_energy_at_25_C_kJ_per_mol": {"ωB97M-V": -536.1, "PBE0-D3(BJ)": -510.5, "r²SCAN-D4": -522.0, "LC-ωPBE-D3(BJ)": -527.1, "ωB97M-V in C-PCM": -531.2}, "energy_without_thermal_terms_by_ωB97M-V_kJ_per_mol": -604.2, "centre": "Si2", "centre's_charge": 1.58, "centre's_neighbours": [{"atoms": "Si2–Si5", "group": "SiH₃(O), which leaves", "length_ang": 3.186, "bond_order": 0, "charge": 1.03}, {"atoms": "Si2–O1", "group": "OH", "length_ang": 1.631, "bond_order": 0.77, "charge": -0.91, "hydrogen_bonds_accepted": 1}, {"atoms": "Si2–F3", "group": "F", "length_ang": 1.631, "bond_order": 0.6, "charge": -0.59, "hydrogen_bonds_accepted": 0}, {"atoms": "Si2–Si4", "group": "SiH₃", "length_ang": 2.345, "bond_order": 0.91, "charge": 0.32}, {"atoms": "Si2–O6", "group": "O(Si)", "length_ang": 1.62, "bond_order": 0.76, "charge": -1.01, "hydrogen_bonds_accepted": 0}]}], "barrier": {"at_25_C_kJ_per_mol": {"ωB97M-V": 61.5, "PBE0-D3(BJ)": 50.6, "r²SCAN-D4": 33.7, "LC-ωPBE-D3(BJ)": 77.3, "ωB97M-V in C-PCM": 74.8}, "range_over_the_methods_kJ_per_mol": 43.6, "that_range_as_percent_of_ωB97M-V's_barrier": 71, "by_ωB97M-V_it_runs": "from the separate reactants to saddle 2", "its_parts_by_ωB97M-V_kJ_per_mol": {"energy_in_a_vacuum": 9.1, "the_continuum": -8.8, "zero_point_energy": 5.4, "thermal_enthalpy": -2.0, "minus_T_times_entropy": 57.8}, "the_same_rise_by_the_structures'_B3LYP-D4_kJ_per_mol": 48.2}, "rates": [{"celsius": 25, "barrier_by_ωB97M-V_kJ_per_mol": 61.5, "log10_of_the_rate_per_second_with_1_mol_per_L_of_etchant": {"ωB97M-V": 2.0, "PBE0-D3(BJ)": 3.9, "r²SCAN-D4": 6.9, "LC-ωPBE-D3(BJ)": -0.8, "ωB97M-V in C-PCM": -0.3}, "log10_of_the_dilute_rate_constant_from_the_separate_reactants_by_ωB97M-V_L_per_mol_s": 2.0}, {"celsius": 80, "barrier_by_ωB97M-V_kJ_per_mol": 72.6, "log10_of_the_rate_per_second_with_1_mol_per_L_of_etchant": {"ωB97M-V": 2.1, "PBE0-D3(BJ)": 3.7, "r²SCAN-D4": 6.2, "LC-ωPBE-D3(BJ)": -0.2, "ωB97M-V in C-PCM": 0.2}}], "net_reaction": {"about": "That bond's reaction with the neutral reagent, between separate molecules in the continuum with no explicit water, each at 1 mol/L but for water, which is pure. The path's own products may differ from these, as by taking up water. Against eight measured equilibria, ωB97M-V's net reactions are 28 kJ/mol (109%) too favourable for the four in which HF replaces a borate's OH, and 6 (47%) off on average for the rest.", "smiles": "CC(=O)OO + O[Si](F)([SiH3])[SiH3] >> CC(=O)O + O[Si](F)([SiH3])O[SiH3]", "free_energy_at_25_C_kJ_per_mol": {"ωB97M-V": -550.8, "PBE0-D3(BJ)": -521.7, "r²SCAN-D4": -530.6, "LC-ωPBE-D3(BJ)": -540.0, "CCSD(T)": -558.5, "ωB97M-V in C-PCM": -551.3}, "energy_without_thermal_terms_by_ωB97M-V_kJ_per_mol": -557.7}, "other_saddles_or_held_points": {"about": "These are the structures' own B3LYP-D4 energies, with no thermal terms, above the reactants' complex. None is on the paths above.", "list": [{"between": ["intermediate 1", "an adduct"], "is_a_saddle": true, "energy_kJ_per_mol": 29.9, "changing_bonds_ang": ["O–H 1.15", "O–H 1.28"]}, {"between": ["the products' complex", "an adduct"], "is_a_saddle": true, "energy_kJ_per_mol": 47.7, "changing_bonds_ang": ["O–H 1.03", "Si–Si 2.44", "Si–O 2.47", "O–O 1.62", "O–H 1.54"]}]}, "starts_in_the_search": 6879, "series": ["Si(SiH₃)–SiH₃, with OH or F on the centre, in which what changes is the number of F groups on the centre", "Si(SiH₃)(OH)F–SiH₃ with each etchant"], "structures_ang": {"the separate cluster": ["O -1.925 -0.718 -0.104", "Si -0.412 -0.318 0.420", "F -0.240 -0.912 1.942", "Si 1.274 -1.347 -0.865", "Si -0.377 2.029 0.583", "H -2.116 -1.623 -0.398", "H 1.054 -2.817 -0.905", "H 1.236 -0.808 -2.249", "H 2.605 -1.066 -0.268", "H -0.542 2.619 -0.770", "H -1.482 2.493 1.462", "H 0.923 2.468 1.152"], "the reactants' complex": ["O -1.234 -1.426 0.687", "Si -1.505 -0.050 1.541", "F -2.597 -0.416 2.717", "Si -2.623 1.462 0.122", "Si 0.409 0.721 2.700", "O 1.034 -0.546 -2.758", "O 0.826 0.850 -2.534", "C 1.166 1.248 -1.287", "C 1.045 2.734 -1.151", "O 1.529 0.483 -0.417", "O -1.220 -1.629 -2.037", "O 2.471 -2.132 -0.338", "O 0.609 -3.153 1.339", "H -0.541 -2.096 0.992", "H -2.826 2.754 0.827", "H -3.948 0.900 -0.254", "H -1.831 1.700 -1.109", "H 0.057 0.872 4.139", "H 1.532 -0.242 2.588", "H 0.829 2.046 2.185", "H -1.285 -1.557 -1.053", "H 2.064 3.153 -1.152", "H 0.580 2.963 -0.183", "H 0.469 3.177 -1.973", "H 0.139 -0.949 -2.492", "H -1.997 -1.164 -2.382", "H 2.468 -2.590 -1.193", "H 2.104 -1.240 -0.527", "H 1.348 -2.831 0.757", "H 0.930 -3.041 2.247"], "saddle 1": ["O -0.696 1.582 0.151", "Si -0.758 0.764 -1.309", "F -1.888 1.810 -2.002", "Si -2.099 -1.169 -1.462", "Si 1.008 1.121 -2.828", "O 0.578 -0.731 -0.380", "O 2.010 -0.555 -0.369", "C 2.462 0.331 0.534", "C 3.955 0.437 0.488", "O 1.732 0.967 1.274", "O -2.894 1.150 1.738", "O -2.291 -1.354 2.501", "O 0.086 -1.811 1.767", "H 0.292 -1.317 0.800", "H -3.539 -0.801 -1.364", "H -1.884 -1.779 -2.804", "H -1.825 -2.214 -0.444", "H 1.508 -0.160 -3.394", "H 2.153 1.823 -2.187", "H 0.545 1.969 -3.960", "H 0.076 1.328 0.706", "H 4.345 0.326 1.510", "H 4.402 -0.312 -0.176", "H 4.212 1.448 0.133", "H -3.672 1.207 1.162", "H -2.128 1.381 1.158", "H -2.573 -0.444 2.204", "H -2.893 -1.972 2.058", "H 0.672 -1.411 2.434", "H -0.896 -1.612 2.060"], "intermediate 1": ["O -0.509 1.561 0.192", "Si -0.599 0.667 -1.246", "F -1.792 1.752 -1.871", "Si -2.149 -1.115 -1.397", "Si 0.969 1.180 -2.940", "O 0.557 -0.697 -0.537", "O 1.994 -0.459 -0.578", "C 2.496 0.187 0.487", "C 3.991 0.254 0.418", "O 1.809 0.643 1.385", "O -2.623 1.246 1.808", "O -2.334 -1.134 2.518", "O -0.078 -1.932 1.791", "H 0.184 -1.478 0.944", "H -3.489 -0.671 -0.920", "H -2.303 -1.481 -2.836", "H -1.812 -2.366 -0.667", "H 1.576 -0.037 -3.546", "H 2.088 2.022 -2.428", "H 0.335 1.948 -4.048", "H 0.209 1.247 0.782", "H 4.314 1.265 0.701", "H 4.394 -0.457 1.157", "H 4.369 -0.009 -0.578", "H -3.437 1.379 1.297", "H -1.873 1.439 1.179", "H -2.487 -0.136 2.195", "H -3.006 -1.697 2.094", "H 0.583 -1.652 2.444", "H -1.379 -1.467 2.199"], "saddle 2": ["O 1.093 -0.513 0.953", "Si -0.465 -1.148 0.604", "F -0.811 -1.085 2.302", "Si -0.392 -3.478 0.338", "Si -2.629 -0.091 0.255", "O -0.508 -0.562 -1.050", "O 0.794 -0.846 -1.936", "C 1.219 0.237 -2.562", "C 2.371 -0.066 -3.486", "O 0.739 1.357 -2.431", "O 0.951 1.929 1.787", "O -0.055 2.944 -0.320", "O -0.862 1.407 3.540", "H 1.681 -0.484 0.181", "H 0.400 -3.879 -0.857", "H 0.196 -4.160 1.525", "H -1.770 -4.015 0.154", "H -2.528 1.356 0.596", "H -3.274 -0.196 -1.079", "H -3.573 -0.704 1.235", "H -0.940 0.459 3.303", "H 2.767 -1.078 -3.339", "H 2.006 0.036 -4.521", "H 3.159 0.683 -3.324", "H 0.520 2.389 0.963", "H 0.242 1.846 2.522", "H -1.023 2.964 -0.256", "H 0.145 2.311 -1.050", "H -0.560 1.420 4.462", "H 1.110 0.966 1.489"], "the products' complex": ["O -1.921 0.814 -0.028", "Si -0.659 1.828 0.171", "F -1.296 3.292 0.503", "Si 0.750 2.083 -1.686", "Si 0.293 1.102 3.123", "O 0.150 1.392 1.505", "O 1.025 -0.958 -0.754", "C 1.549 -1.227 0.327", "C 2.993 -0.955 0.622", "O 0.875 -1.744 1.335", "O -2.746 0.048 -2.378", "O -1.706 -1.743 1.002", "O -0.968 -1.995 -2.338", "H -0.309 -1.681 -1.676", "H 0.619 3.478 -2.188", "H 2.161 1.857 -1.293", "H 0.364 1.157 -2.775", "H -0.672 0.059 3.539", "H 0.017 2.356 3.865", "H 1.678 0.658 3.389", "H -1.858 -0.833 0.655", "H 3.574 -0.927 -0.308", "H 3.403 -1.697 1.321", "H 3.055 0.035 1.104", "H -2.121 -0.721 -2.457", "H -2.266 0.601 -0.954", "H -2.509 0.648 -3.102", "H -2.003 -2.333 0.292", "H -1.352 -2.798 -1.955", "H -0.122 -1.798 1.138"]}, "run_times": ["search by a learned potential (OrbMol-v2) plus a model of solvation (30 atoms): 726 s on 32 vCPUs (AMD EPYC).", "convergence of saddles, with the descents to their ends, by B3LYP-D4 in C-PCM water, in PySCF, 5 runs (30 atoms): 570 to 1,519 s each on 16 vCPUs (AMD EPYC).", "relaxation of the lowest candidates by B3LYP-D4 in C-PCM water, in PySCF, 3 runs (30 atoms): 440 to 577 s each on 16 vCPUs (AMD EPYC).", "vibrations by B3LYP-D4 in C-PCM water, in PySCF, 5 runs (30 atoms): 719 to 858 s each on 32 vCPUs (AMD EPYC, Intel Xeon).", "def2-TZVPD single points in PySCF, in four functionals in SMD water, and in ωB97M-V also in C-PCM and a vacuum, 8 runs (30 atoms): 651 to 1,191 s each on 8 vCPUs (AMD EPYC, Intel Xeon).", "search by a learned potential (OrbMol-v2) plus a model of solvation, 3 runs (12 to 18 atoms): 73 to 634 s each on 16 vCPUs (AMD EPYC, Intel Xeon).", "relaxation of the lowest candidates by B3LYP-D4 in C-PCM water, in PySCF, 5 runs (8 to 18 atoms): 30 to 246 s each on 4 vCPUs (AMD EPYC).", "vibrations by B3LYP-D4 in C-PCM water, in PySCF, 3 runs (8 to 12 atoms): 50 to 212 s each on 4 vCPUs (AMD EPYC).", "vibrations by B3LYP-D4 in C-PCM water, in PySCF, 2 runs (13 to 18 atoms): 105 to 214 s each on 16 vCPUs (AMD EPYC, Intel Xeon).", "search by a learned potential (OrbMol-v2) plus a model of solvation, 2 runs (8 to 9 atoms): 22 to 279 s each on 4 vCPUs (AMD EPYC).", "def2-TZVPD single points in PySCF, in four functionals in SMD water, and in ωB97M-V also in C-PCM and a vacuum, 5 runs (8 to 18 atoms): 44 to 325 s each on 4 vCPUs (AMD EPYC)."]}